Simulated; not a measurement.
{"formula": "ZnInGaO4", "space_group": "R3m", "property": "barrier to an ion's migration", "of": {"ion": "O", "charge": -2, "mechanism": "vacancy", "path": "the easiest"}, "method": {"name": "r²SCAN in a supercell, on paths from nudged elastic bands in the learned potential PET-MAD", "program": "The DFT code, with UPET 0.3.1 and ASE 3.30 for the paths", "known_error": "For doubly charged ions in crystals without moments we have compared only four barriers with measurements, which plain r²SCAN missed by 0.1 to 0.3 eV, three of them too low."}, "notes": ["The barrier is the least energy, above the lowest form of one isolated vacancy, at which the hops that were found join into an endless path. The energy to make the vacancy, its binding to other defects, and zero-point motion are left out.", "The supercell has 112 atoms and repeats every 11.5 Å, with the crystal's lattice held. The vacancy is made by removing O²⁻, against a uniform background charge, so no polaron goes with it.", "The potential's own values, the neighbours at the saddle and the size corrections come from structures that the learned potential PET-MAD relaxed and DFT didn't. The potential was trained on r²SCAN, and has no notion of charge.", "Each energy has its own size correction, for the strain between the defect and its periodic copies, which the potential finds in a cell of 224 atoms.", "An element's sites are numbered in the order in which the structure lists them.", "Fixed settings of the search for hops, unless a run says otherwise: BFGS relaxes the defect's forms to 0.015 eV/Å or for 150 steps, whichever comes first. A band starts with 5 to 9 images between its ends, and has springs of 1 eV/Å² and the improved tangent. FIRE moves it to 0.3 eV/Å or for 25 steps, and then, with its top image climbing and looser limits for the others, to 0.04 eV/Å or for 80 steps. A band that passes a resting place is split there. A top image that hasn't settled is then moved on its own, by BFGS. A hop is given up if its ends relax to other places, if over 0.12 eV/Å is left on its top image, or if an atom jumps over 2.2 Å between images. In a larger cell BFGS relaxes each form and saddle to 0.01 eV/Å or for 110 steps, with a saddle kept from moving along its band. Any band still running 120 minutes into the search is stopped, and so is any relaxation at 180 minutes.", "Fixed settings of DFT's correction of a hop: it takes up to 10 quasi-Newton steps, which start from the potential's force constants and move no atom over 0.2 Å. They end once the next is predicted to change the energy by under 0.02 eV, or 0.06 after the last that is allowed, and that change is added. A saddle whose first forces reach 0.15 eV/Å (rms) is also tested by a step off it.", "The remaining notes are on the crystal's structure and ground state.", "The gap of an oxide of Zn, Cd, In or tetravalent Sn in r²SCAN is often half the real one."], "caution": "Some of these results are doubtful; see the notes after them.", "structure": {"cell": {"a": 3.311, "c": 25.763}, "sites": [["Zn", "3a", 0, 0, 0], ["In", "3a", 0, 0, 0.2157], ["Ga", "3a", 0, 0, 0.4316], ["O", "3a", 0, 0, 0.0978], ["O", "3a", 0, 0, 0.3553], ["O", "3a", 0, 0, 0.5074], ["O", "3a", 0, 0, 0.9235]], "relaxed_in": "r²SCAN", "starting_structure": "a calculated one from the Materials Project"}, "values": {"barrier_eV": 1.5, "path_crosses_the_crystal": "in the ab plane", "hops_calculated_in_DFT": [{"between": "O2 and O4", "length_Å": 3.17, "saddle_above_the_lowest_form_eV": 1.5}, {"between": "O3 and O4", "length_Å": 2.86, "saddle_above_the_lowest_form_eV": 1.82}], "energy_above_the_lowest_form_eV": {"O2": 0.0, "O3": 0.26}, "neighbours_of_the_moving_ion": {"at_the_limiting_saddle": "1 Zn at 1.82 Å and 1 In at 2.08 Å", "nearest_other_atom_there": "Zn at 2.43 Å", "nearest_Zn_there_had_they_not_moved": "1.59 Å", "nearest_Zn_when_it_is_on_its_lattice_site": "1 at 1.97 Å"}, "size_correction_in_the_barrier_eV": -0.04, "by_the_learned_potential_alone": {"barrier_eV": 1.48, "energies_along_the_limiting_hop_without_size_correction_eV": [0.0, 0.73, 1.52, 1.15, 0.73, 0.79, 0.73, 0.58, 0.48], "limiting_hop_bows_by_Å": 0.6}}, "ground_state": {"method": "r²SCAN", "program": "dft", "energy_above_hull_meV_per_atom": 22, "magnetic_order": "none"}, "notes_on_the_results": {"notes": ["As the potential relaxes it, without DFT, the vacancy is lowest at O2. It is 0.13 eV higher at O3, 0.50 eV higher at O4 and 1.16 eV higher at O1.", "For the lowest vacancy, the limiting saddle, the other form and the other saddle, DFT's energy is that of a structure which the potential relaxed and DFT didn't, since DFT's forces on it were already small.", "In the potential, and before any correction for the cell's size, the limiting hop has a resting place on the way, 0.79 eV below the saddle.", "On the potential's vacancy and saddle, r²SCAN found forces of 0.04 eV/Å (rms), so small that the energy to be gained by relaxing was only estimated.", "Joining hops into one network in all three directions takes 1.82 eV, by a calculation that rests partly on structures which only the potential relaxed.", "In the supercell the potential has 1.52 eV for the saddle that limits its own easiest path, and on the same structures, with no atom moved, a second potential, PET-OMat, has 1.35 eV.", "The search follows a limited number of forms and hops, and can miss a lower path. Of 15 candidate hops, 8 were followed to a saddle."]}, "run_times": {"this_property": ["The learned potential PET-MAD, relaxations and nudged elastic bands for a vacancy's hops (111 atoms, at least 8 paths, minima and saddles relaxed again with 223 atoms): 6.6 min on 16 vCPUs (AMD EPYC).", "The learned potential PET-MAD, finite-difference Hessian to precondition DFT's steps, 4 runs (111 atoms): 1.7 to 3.1 min each on 4 vCPUs, summing to 11 min.", "r²SCAN single point, 4 runs (111 atoms, 1 k-point, charged cell): 2.3 to 2.5 min each on 4 vCPUs (Intel Xeon), summing to 9.6 min.", "Together these used 3.1 vCPU-hours."]}}